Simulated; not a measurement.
{"formula": "CaY2Te4", "space_group": "P2/m", "property": "Seebeck coefficient against doping and temperature", "of": {"carriers": "electrons"}, "method": {"name": "Boltzmann equation at a constant relaxation time, on r²SCAN's bands with spin–orbit coupling and without rVV10", "program": "The DFT code and BoltzTraP2 26.3.1", "known_error": "In our tests on 18 doped crystals with gaps under 1 eV in r²SCAN, it missed 76 measured coefficients by 24 μV/K in the median, and nine in ten by under 100."}, "notes": ["Each mass is that of one parabolic band with as many electrons and the same conductivity or Seebeck coefficient. Those are of the electrons alone, and count the undoped crystal's own among them.", "The values without an axis are for grains of all orientations side by side. In so low a symmetry the axes are the conductivity's principal ones, which are found anew at each doping and temperature.", "While one sign of carrier conducts, the coefficient depends on how the relaxation time changes with energy, and not on its length. The second set of values has scattering in proportion to the density of states, which in doped crystals missed measurements by more, nearly always falling short, and sometimes had the wrong sign.", "Doping only moves the Fermi level in the static crystal's bands, which is crude at 10²¹ per cm³. Phonon drag and polarons are left out, and whether the crystal can be so doped or so heated isn't calculated.", "The remaining notes are on the crystal's structure and ground state.", "Without spin–orbit coupling, a narrow gap in r²SCAN+rVV10 of a compound of Sb, Te, Hg or Tl can be too wide as well as too narrow.", "With spin–orbit coupling a gap in r²SCAN+rVV10 is usually too narrow, so it needn't be nearer the real one than the gap without."], "caution": "Some of these results are doubtful; see the notes after them.", "values": {"net_doping_per_cm3": [1e+18, 1e+19, 1e+20, 1e+21], "seebeck_coefficient_microvolt_per_K": {"300 K": [-428, -237, -98, -34], "600 K": [-538, -350, -179, -65], "900 K": [-278, -408, -236, -91]}, "seebeck_coefficient_with_scattering_by_density_of_states_microvolt_per_K": {"300 K": [-370, -181, -40, -19], "600 K": [-454, -267, -100, -36], "900 K": [-163, -315, -152, -50]}, "seebeck_coefficient_by_axis_microvolt_per_K": {"best conducting": {"300 K": [-426, -236, -93, -32], "600 K": [-533, -343, -171, -62], "900 K": [-307, -401, -227, -89]}, "second": {"300 K": [-425, -234, -93, -31], "600 K": [-532, -341, -169, -59], "900 K": [-332, -399, -224, -84]}, "third": {"300 K": [-460, -276, -160, -42], "600 K": [-607, -435, -249, -79], "900 K": [-81, -462, -297, -108]}}, "conductivity_over_relaxation_time_1e18_per_ohm_m_s": {"300 K": [0.073, 0.72, 6.8, 56], "600 K": [0.069, 0.68, 6.5, 55], "900 K": [0.15, 0.65, 6.2, 54]}, "conductivity_over_relaxation_time_by_axis_1e18_per_ohm_m_s": {"best conducting": {"300 K": [0.11, 1.1, 10, 72], "600 K": [0.1, 1.0, 9.4, 72], "900 K": [0.21, 0.93, 8.7, 70]}, "second": {"300 K": [0.096, 0.95, 8.6, 60], "600 K": [0.087, 0.85, 7.9, 59], "900 K": [0.17, 0.78, 7.3, 57]}, "third": {"300 K": [0.011, 0.11, 1.6, 36], "600 K": [0.017, 0.17, 2.2, 36], "900 K": [0.077, 0.25, 2.6, 35]}}, "undoped_seebeck_coefficient_microvolt_per_K": {"300 K": -75, "600 K": -102, "900 K": -105}, "undoped_seebeck_coefficient_with_scattering_by_density_of_states_microvolt_per_K": {"300 K": 249, "600 K": 42, "900 K": -9}, "undoped_seebeck_coefficient_by_axis_microvolt_per_K": {"best conducting": {"300 K": -203, "600 K": -176, "900 K": -148}, "second": {"300 K": -185, "600 K": -186, "900 K": -167}, "third": {"300 K": 605, "600 K": 267, "900 K": 102}}, "undoped_conductivity_over_relaxation_time_1e18_per_ohm_m_s": {"300 K": 6.7e-06, "600 K": 0.0087, "900 K": 0.13}, "undoped_conductivity_over_relaxation_time_by_axis_1e18_per_ohm_m_s": {"best conducting": {"300 K": 9.4e-06, "600 K": 0.012, "900 K": 0.18}, "second": {"300 K": 7.7e-06, "600 K": 0.0097, "900 K": 0.14}, "third": {"300 K": 3e-06, "600 K": 0.0046, "900 K": 0.079}}, "undoped_carriers_of_each_sign_per_cm3": {"300 K": 48000000000000.0, "600 K": 7.1e+16, "900 K": 1.2e+18}, "fermi_level_above_the_conduction_band_bottom_eV": {"300 K": [-0.06, 0.01, 0.12, 0.38], "600 K": [-0.19, -0.06, 0.09, 0.37], "900 K": [-0.29, -0.16, 0.04, 0.36]}, "conductivity_mass_in_electron_masses": {"300 K": [0.39, 0.39, 0.41, 0.5], "600 K": [0.41, 0.42, 0.43, 0.51], "900 K": [0.44, 0.44, 0.46, 0.52]}, "seebeck_mass_in_electron_masses": {"300 K": [0.6, 0.61, 0.76, 1.1], "600 K": [0.75, 0.76, 0.86, 1.1], "900 K": [0.87, 0.88, 0.93, 1.1]}, "highest_power_factor_over_relaxation_time_1e10_W_per_m_K2_s": {"300 K": 7.9, "600 K": 26, "900 K": 49}, "doping_at_that_power_factor_per_cm3": {"300 K": 3e+20, "600 K": 4e+20, "900 K": 5e+20}, "seebeck_coefficient_at_that_power_factor_microvolt_per_K": {"300 K": -61, "600 K": -101, "900 K": -125}, "with_a_coefficient_of_at_least_100_microvolt_per_K": {"highest_power_factor_over_relaxation_time_1e10_W_per_m_K2_s": {"300 K": 6.5}, "doping_at_that_power_factor_per_cm3": {"300 K": 9e+19}, "seebeck_coefficient_at_that_power_factor_microvolt_per_K": {"300 K": -101}}, "gap_of_these_bands_eV": 0.62}, "structure": {"cell": {"a": 7.498, "b": 4.386, "c": 7.654, "beta": 108.14}, "sites": [["Ca", "1a", 0, 0, 0], ["Y", "1f", 0, 0.5, 0.5], ["Y", "1g", 0.5, 0, 0.5], ["Te", "2m", 0.2474, 0, 0.7409], ["Te", "2n", 0.2597, 0.5, 0.2526]], "relaxed_in": "r²SCAN+rVV10", "starting_structure": "a calculated one from the Materials Project"}, "ground_state": {"method": "r²SCAN+rVV10", "program": "dft", "energy_above_hull_meV_per_atom": 13, "magnetic_order": "none"}, "notes_on_the_results": {"notes": ["The undoped crystal's own electrons and holes change the coefficient by 10 μV/K or more up to 10¹⁹ per cm³ at 900 K, and the second set's often at heavier doping and lower temperature too. Those values hang on the gap, and on giving electrons and holes the same relaxation time. r²SCAN usually makes a gap too narrow. HSE06 gives these bands a gap of 0.90 eV.", "The bands have a gap of 0.62 eV, against a gap of 0.90 eV without spin–orbit coupling.", "Within 0.3 eV of their bottom, the conduction bands have minima at Γ (one valley), at the zone-boundary point k = (0.5, 0.5, −0.5) (one valley, 0.10 eV higher) and at the zone-boundary point k = (0.5, 0.5, −0.5) (one valley, 0.21 eV higher). Here k is in the reciprocal axes of the conventional cell. Valleys with a barrier of under 15 meV between them count as one. Where two bands cross, the interpolation can make the crossing look like a valley.", "The sums count the calculated bands' states within 1.2 eV of the band edges, with BoltzTraP2's limit on the Fermi function's argument (fd._FD_XMAX) set to 60. For the second set, our script finds the mean squared velocity at each energy in bins of 0.005 meV, on up to eight randomly shifted k-meshes.", "BoltzTraP2 interpolated the bands from 294 k-points that symmetry leaves distinct, and misses further points near the edges by about 1 meV. As a check, the sums were repeated with those further points in the interpolation, with other random shifts. That changes the given tables of Seebeck coefficients and conductivities by 1% or less, with a coefficient's size taken as at least 86 μV/K and at most 500.", "The undoped values hang on the gap, and the coefficient above all on the assumption that electrons and holes have the same relaxation time. At 300 and 600 K the two sets disagree even in its sign, so the bands alone don't settle it. At 300 and 600 K they hold only for a perfect crystal, since a real one's defects can outnumber so few carriers.", "The highest power factor is sought among the dopings of 10¹⁷ to 10²¹ per cm³ that give the coefficient the carriers' own sign, and leave the Fermi level within 0.5 eV of the gap. At 300 K its coefficient is under 100 μV/K in size, so the carriers' own conduction of heat would leave a poor thermoelectric."]}, "run_times": {"this_property": ["r²SCAN single point, 2 runs (7 atoms): 7 s (36 k-points) and 22 s (150 k-points) on 4 vCPUs (Intel Xeon).", "r²SCAN single point with band energies, 2 runs (7 atoms, 96 k-points): 9 s (bands at 5 k-points) and 33 s (bands at 134 k-points) on 4 vCPUs.", "r²SCAN+SOC single point with band energies, 3 runs (7 atoms, 80 k-points): from 13 s (bands at 48 k-points) to 59 s (bands at 133 k-points) on 16 vCPUs, summing to 2.1 min.", "BoltzTraP2, band interpolation and Boltzmann transport, 2 runs (7 atoms, 5 bands): 10 s (294 irreducible k-points) and 10 s (326 irreducible k-points) on 4 vCPUs (AMD EPYC).", "BoltzTraP2, band interpolation and search for valleys (7 atoms, 5 bands, 294 irreducible k-points): 2 s on 4 vCPUs (AMD EPYC).", "Together these used 40 vCPU-minutes."]}}